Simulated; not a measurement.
{"step": "AlH(N(CH3)2)* → AlH* + N(CH3)2*", "face": "RuAl(110)", "about": "Part of a network of reactions for the thermal atomic layer deposition of RuAl on itself. The slab was cut from the crystal at rev-vdW-DF2's lattice (a = 2.993 Å), and is 6.3 Å thick, with its lowest 50% of atoms held and Al and Ru outermost. In rev-vdW-DF2 its surface energy is 42% above that of the lowest face that was tried, (100), at chemical potentials midway between those of the film's equilibria with its two neighbouring solids. In rev-vdW-DF2's tests of this slab with Cl, CO and an adatom, a finer k-mesh than the energies' moved an energy of adsorption by up to 0.007 eV (0.4%), a wider cell (where the site was the same) by 0.01 eV (0.6%), and more held layers by 0.05 eV (2.7%), where the percentages are of those energies' mean size. The clean slab has no moment in rev-vdW-DF2, but r²SCAN+rVV10 has a magnetic state that is 1 meV an atom lower, which isn't used.", "method": "Plane-wave PAW DFT in our DFT code. rev-vdW-DF2 made the structures and vibrations, from starts that learned potentials proposed, and r²SCAN+rVV10, optB88-vdW and RPBE are single points on those structures. optB88-vdW is close kin to rev-vdW-DF2, so their agreement shows little, and RPBE has no dispersion, so it binds large fragments too weakly. A star marks what is adsorbed. Each fragment is alone in its cell on a clean face, where a film that grows is crowded and rough. Energies are electronic, with no zero-point energy unless they say so. The slab is Al32Ru32, with its lowest 32 atoms held, in a cell of 1.01 nm² by 25 Å, with a dipole correction. Its k-mesh is 2×2 shifted for structures and 3×3 for energies, which are extrapolated from a Gaussian smearing of 0.2 eV. Each energy had a search for lower electronic states. rev-vdW-DF2's also tested for a magnet, and the other methods have spin only where it found one. Wavenumbers are with the slab held still, so by the reduced mass the stretch of a bond to one of its atoms is too low, by up to about half where that atom is much the lighter. Reactants and products are each at their lowest found, and apart, from runs that aren't among those timed here. Atoms count as bonded within 1.22 times the sum of their covalent radii plus 0.1 Å, and hollows of different stacking aren't told apart.", "search": "The learned potential PET-MAD began 18 scans and 40 guesses with the bonds half made, and refined the lowest, which it also tried at 24 other places. Another learned potential climbed from 32 copies of the lowest tops. DFT tried 2 of the lowest paths, and a lower one may exist. Moves between sites and conformers are taken to be faster than the step. One calculator jumped between all these structures, which is the likely cause of any warning on its trajectory's energy.", "known_errors": ["Against 15 barriers of small molecules on Ru, Rh, Ir and NiAl, derived from measurements (three are those of functionals that match molecular beams, one of them RPBE), the mean absolute error was 0.41 eV (46% of the mean size) in rev-vdW-DF2, 0.50 (55%) in r²SCAN+rVV10, 0.35 (39%) in optB88-vdW and 0.16 (18%) in RPBE. On average rev-vdW-DF2 put the 7 from the gas 0.56 eV (77%) too low, the 5 splittings on the surface 0.29 eV (31%) too low and the 3 recombinations 0.28 eV (22%) too high. In rev-vdW-DF2, 29 differences between them of over 0.2 eV (0.87 on average) were 58% off, and 86% had the right sign. So rev-vdW-DF2 missed our pass mark (0.2 eV and 25%, with differences under 50% off and 85% right in sign). RPBE met it. Trends between faces are barely tested. No measured case had a halogen, a precursor or a large ligand, or was on Mo or a silicide.", "In all 26 whole reactions that were checked against tabulated enthalpies (of metal halides, carbonyls and RuO₄), all four methods put the way from the gaseous precursor to the film too far uphill, by a mean 1.6 to 1.9 eV a molecule (47% to 57% of the mean size). Their spread doesn't show this error, and how it's shared among the steps is unknown.", "A random 162 steps were searched again on PET-MAD alone, about three times as hard and from another seed. In rev-vdW-DF2 its top was over 0.1 eV lower (about 14% of a typical barrier) in 24, and that much higher in 11. Only 10 of the lower ones were converged saddles that lead to the products, and those were at most 0.5 eV lower.", "As a test of the program alone, VASP made r²SCAN+rVV10 single points on the same structures for 1099 steps of smaller fragments without spin. Its barriers differed from our DFT code's by a mean 0.004 eV (0.6% of their mean size), and by at most 0.03."], "outcome": "The top is a saddle that was converged on DFT's forces, with a negative curvature along its mode. DFT relaxations from its two sides gave the structures before and after it. Those could stop at 0.05 eV/Å, so either may be a shelf and no true minimum.", "top_above_the_reactants_eV": {"rev-vdW-DF2": 0.99, "r²SCAN+rVV10": 1.04, "optB88-vdW": 1.04, "RPBE": 1.66, "range": "0.67 eV, 57% of their mean size (0.05 eV without RPBE)"}, "reaction_energy_eV": {"rev-vdW-DF2": 0.7, "r²SCAN+rVV10": 0.77, "optB88-vdW": 0.76, "RPBE": 1.37, "range": "0.67 eV, 74% of their mean size (0.07 eV without RPBE)", "signs": "agree"}, "rates": {"about": "By transition-state theory, at kT/h over the highest in free energy of the top and the two sides, with no tunnelling, diffusion or count of equivalent paths. Where two fragments meet, a constant is per site, and is to be multiplied by both coverages. The adsorbate's atoms vibrate harmonically on a rigid slab, with imaginary modes and those under 50 cm⁻¹ raised to that, which understates the entropy of what is loosely bound.", "°C": [200, 300, 400], "forward": {"rev-vdW-DF2_zero_point_change_to_the_top_eV": -0.04, "rev-vdW-DF2_prefactor_over_the_top_at_300_°C_per_s": "1.5e+11", "log10_rate_constant_per_s": {"rev-vdW-DF2": [1.1, 2.9, 4.1], "r²SCAN+rVV10": [0.6, 2.4, 3.7], "optB88-vdW": [0.6, 2.4, 3.7], "RPBE": [-6.0, -3.0, -0.9], "range": [7.1, 5.9, 5.0], "range_without_RPBE": [0.5, 0.5, 0.4]}}, "backward": {"rev-vdW-DF2_zero_point_change_to_the_top_eV": 0.0, "rev-vdW-DF2_prefactor_over_the_top_at_300_°C_per_s": "2.3e+12", "log10_rate_constant_per_s": {"rev-vdW-DF2": [9.3, 9.8, 10.2], "r²SCAN+rVV10": [9.4, 9.9, 10.3], "optB88-vdW": [9.3, 9.9, 10.2], "RPBE": [9.2, 9.8, 10.2], "range": [0.2, 0.1, 0.1], "range_without_RPBE": [0.1, 0.1, 0.1]}}}, "in_rev-vdW-DF2": {"apart": {"AlH(N(CH3)2)*": "Al to 2 Al and 2 Ru; H to 1 Ru", "AlH*": "Al to 2 Al and 2 Ru; H to 1 Ru", "N(CH3)2*": "H to 1 Ru; N to 1 Al and 1 Ru"}, "along_the_path": {"before": {"eV_against_the_top_on_the_structures_mesh": -0.99, "parting_Al1–N6_Å": 1.78, "bonded": "Al to 2 Al and 2 Ru; H to 1 Ru"}, "top": {"eV_against_the_top_on_the_structures_mesh": 0.0, "parting_Al1–N6_Å": 2.34, "bonded": "Al to 2 Al and 2 Ru; N to 1 Al; H to 1 Ru"}, "after": {"eV_against_the_top_on_the_structures_mesh": -0.3, "parting_Al1–N6_Å": 3.34, "bonded": "Al to 2 Al and 2 Ru; N to 1 Al and 1 Ru; H to 1 Ru (×2)"}}, "at_the_top": {"bonds_to_the_slab_Å": {"Al1–Ru(s)": [2.42, 2.49], "Al1–Al(s)": [2.54, 3.16], "N6–Al(s)": [2.15], "H11–Ru(s)": [1.71]}, "own_bonds_Å": {"Al1–N6": 2.34, "C2–N6": 1.48, "N6–C7": 1.47, "Al1–H11": 1.86}, "bader_charge_e": 0.2, "bader_charges_e": {"Al1": 1.36, "C2": 0.29, "N6": -1.29, "C7": 0.28}, "work_function_eV": {"clean": 4.91, "with_it": 4.15}, "d_band_centre_of_the_bonded_atoms_when_clean_eV": -0.83, "largest_move_of_a_slab_atom_Å": 0.12, "wavenumbers_cm-1": "181i 105 131 167 188 219 230 268 299 309 343 399 459 806 855 991 1050 1075 1105 1160 1323 1387 1404 1417 1439 1452 1552 2562 2851 2856 2940 2981 3007", "structure_Å": "Al1 0.00 0.00 1.85; C2 2.81 -0.04 2.91; H3 2.81 1.00 2.57; H4 3.86 -0.35 3.07; H5 2.30 -0.09 3.89; N6 2.15 -0.93 1.93; C7 2.13 -2.28 2.52; H8 1.50 -2.32 3.44; H9 3.14 -2.63 2.78; H10 1.63 -3.04 1.84; H11 0.80 1.67 1.71; Al(s) -2.10 1.47 0.01; Al(s) 1.38 -0.91 -0.08; Ru(s) -1.26 -1.00 0.05; Ru(s) 0.51 1.61 0.03"}}, "run_times": ["a search for a fragment's poses with the learned potential PET-MAD (75 atoms): 487 s on 16 vCPUs (AMD EPYC).", "a search for a step's saddles with the learned potential PET-MAD (75 atoms): 388 s on 16 vCPUs (AMD EPYC).", "rev-vdW-DF2 search for a saddle and its ends in our DFT code, with the learned potential PET-MAD choosing the steps (75 atoms): 595 s on 16 vCPUs (Intel Xeon).", "rev-vdW-DF2 relaxation of a slab in our DFT code (64 atoms): 22 s on 16 vCPUs (AMD EPYC).", "rev-vdW-DF2 single point on a slab in our DFT code, with a search for lower electronic states, 3 runs (64 to 75 atoms): 15 to 615 s each on 16 vCPUs (AMD EPYC, Intel Xeon).", "r²SCAN+rVV10 single point on a slab in our DFT code, with a search for lower electronic states, 2 runs (64 to 75 atoms): 109 to 202 s each on 16 vCPUs (AMD EPYC, Intel Xeon).", "optB88-vdW single point on a slab in our DFT code, with a search for lower electronic states, 2 runs (64 to 75 atoms): 29 to 115 s each on 16 vCPUs (AMD EPYC, Intel Xeon).", "RPBE single point on a slab in our DFT code, with a search for lower electronic states, 2 runs (64 to 75 atoms): 24 to 59 s each on 16 vCPUs (AMD EPYC, Intel Xeon).", "searches for saddles and their ends with a learned potential, and not DFT (75 atoms): 18 s on one shared H100.", "rev-vdW-DF2 force constants of an adsorbate by finite differences in our DFT code, 2 runs (75 atoms): 607 to 796 s each on 16 vCPUs (Intel Xeon)."]}